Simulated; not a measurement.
{"material": "Nb₃In on AlN(0001)", "family": "contacts to nitride semiconductors", "design": {"semiconductor": "AlN", "face": "(0001)", "contact": "Nb3In"}, "name": "Nb₃In on AlN(0001)", "semiconductor": "AlN", "semiconductor_face": "(0001)", "contact": "Nb3In", "contact_structure": "relaxed from COD 1538629", "contact_space_group": "Pm-3n", "spin": "none, so any magnetic order is left out", "terminating_element": null, "segregated_element": null, "method": "Periodic cells of alternating semiconductor and contact, each with two interfaces and its own orientation of the contact, which takes the strain. The learned potential PET-MAD chose each cell's endings and arrangement. Our DFT code then relaxed all but the semiconductor's middle in r²SCAN (PAW, 480 eV). A barrier joins r²SCAN's Fermi level to the bulk's HSE06 band edges through the electrostatic potential in that middle, with spin–orbit coupling in the valence edge. It is the named face's, and the interface energy is the mean of that face's and the opposite one's. The interface energy is against the bulk semiconductor and the strained contact, whose strain energy is the learned potential's, at the chemical potentials given, which are in the middle of any range that is left free, and against the pure element for any added atoms. That with no reservoir has each cell at the potentials that favour it least, of those that the two crystals allow. A relaxation has settled once its forces are under 0.12 eV/Å and the next step promises under 0.03 eV, or once they are under 0.35 eV/Å and two steps have gained under 0.03 eV.", "check_against_measurements": {"summary": "This method failed its comparison with measurements on such contacts. Against published electron barriers of 13 contacts on GaN and AlN, it was 1.16 eV off (root mean square), though studies of n-type and p-type layers differ by more than that among themselves. Within one study, the difference between two contacts was 1.00 eV off, which is worse than the 0.42 eV of predicting none. AlGaN₂, BN, most compounds and interface energies are unchecked. That comparison came before the search was made to favour stoichiometric faces, and a rerun of most of its cases was still worse than predicting none. The calculated gaps of GaN and AlN are 3.15 and 5.61 eV, against a measured 3.43 (Liu et al., MRS Proceedings) and 6.02 (Physical Review B 82, 075208, 2010). So these values are this method's, and aren't known to be a real contact's.", "properties": {}}, "notes": ["with one cell, the barrier is that of the arrangement found, and another search could give a different one", "on this polar face the barrier is rough, as the potential's slope in the semiconductor's middle is followed in a straight line to the face", "every interface is clean and at 0 K; the search lets the outer 3 to 4 Å of each crystal mix, which for a reactive metal can take up most or all of the contact, as that may be only 11 Å thick", "the search is short and can miss the lowest arrangement, and the barriers have no image lowering or band bending", "the k-mesh is shifted to leave out the zone's centre, so states at a band's very edge aren't sampled; a negative barrier means that the Fermi level lies in the band, and its size is rough", "VASP supplied the band edges' small steps from the k-mesh to the true extrema, and the spin–orbit shift", "in choosing the cells, any more or less N than a stoichiometric face has was priced at whichever end of the semiconductor's range of chemical potentials favours it least", "the search could add or remove outer atoms, so the element that meets the contact needn't be the one that usually ends this face"], "electron_barrier_eV": 2.47, "hole_barrier_eV": 3.14, "hse06_band_gap_eV": 5.61, "interface_energy_J_per_m2": 1.96, "interface_energy_with_no_reservoir_J_per_m2": 1.97, "values_are": "means over the cells", "cells_without_a_result": 0, "barrier_standard_error_eV": 0.27, "barrier_standard_error_is": "from the 0.27 eV by which such a contact's cells usually scatter", "chemical_potentials_against_the_elements_eV": {"Al": -1.63, "N": -1.63, "Nb": -0.03, "In": -0.1}, "cells": [{"contact_face": "(210)", "contact_strains_percent": [4.7, 1.4], "area_angstrom2": 66.8, "formula": "Al72In12N72Nb35", "electron_barrier_eV": 2.47, "hole_barrier_eV": 3.14, "interface_energy_J_per_m2": 1.96, "rough_electron_barrier_at_the_opposite_face_eV": 1.91, "k_mesh": [6, 2, 1], "largest_force_eV_per_angstrom": 0.065, "relaxation_settled": true, "thickest_mixed_layer_angstrom": 0.0, "contact_atoms": 47, "contact_atoms_over_3.6_angstrom_from_the_semiconductors": 31, "structure_from_the_learned_potential": {"lattice_angstrom": [[0.0, 5.38, 0.0], [-12.424, 0.0, 0.0], [-3.789, 1.378, 36.282]], "species": ["Nb", "Nb", "Nb", "In", "Nb", "Nb", "In", "In", "Nb", "Nb", "Nb", "Nb", "Nb", "Nb", "N", "N", "N", "N", "N", "N", "N", "N", "Al", "Al", "Al", "Al", "Al", "Al", "Al", "Al", "N", "N", "N", "N", "N", "N", "N", "N", "Al", "Al", "Al", "Al", "Al", "Al", "Al", "Al", "N", "N", "N", "N", "N", "N", "N", "N", "Al", "Al", "Al", "Al", "Al", "Al", "Al", "Al", "N", "N", "N", "N", "N", "N", "N", "N", "Al", "Al", "Al", "Al", "Al", "Al", "Al", "Al", "N", "N", "N", "N", "N", "N", "N", "N", "Al", "Al", "Al", "Al", "Al", "Al", "Al", "Al", "N", "N", "N", "N", "N", "N", "N", "N", "Al", "Al", "Al", "Al", "Al", "Al", "Al", "Al", "N", "N", "N", "N", "N", "N", "N", "N", "Al", "Al", "Al", "Al", "Al", "Al", "Al", "Al", "N", "N", "N", "N", "N", "N", "N", "N", "Al", "Al", "Al", "Al", "Al", "Al", "Al", "Al", "N", "N", "N", "N", "N", "N", "N", "N", "Al", "Al", "Al", "Al", "Al", "Al", "Al", "Al", "Nb", "In", "Nb", "Nb", "Nb", "In", "Nb", "In", "Nb", "Nb", "Nb", "In", "Nb", "Nb", "Nb", "In", "Nb", "Nb", "Nb", "In", "Nb", "Nb", "Nb", "In", "Nb", "Nb", "Nb", "In", "Nb", "Nb", "Nb", "In", "Nb"], "cartesian_positions_angstrom": [[-3.133, 5.1, -14.462], [-6.538, 1.114, -14.444], [-3.156, 2.461, -14.47], [-9.465, 1.132, -14.556], [-0.055, 1.12, -14.396], [-8.231, 3.8, -13.809], [-0.697, 3.786, -13.362], [-4.607, 1.075, -12.433], [-10.645, 2.562, -12.318], [-5.979, 3.822, -12.283], [-10.809, -0.017, -12.226], [-7.945, 1.04, -12.035], [-1.536, 0.947, -12.006], [-3.149, 3.69, -11.89], [-6.278, 5.341, -10.398], [-7.737, 2.609, -10.344], [-12.379, 0.057, -10.361], [-9.355, 0.042, -10.345], [-1.612, 2.639, -10.315], [-3.035, 5.344, -10.281], [-4.65, 2.723, -10.288], [-10.863, 2.748, -10.223], [-7.829, 4.415, -9.754], [-1.455, 4.442, -9.666], [-6.199, 1.777, -9.679], [-12.413, 1.831, -9.676], [-4.698, 4.518, -9.645], [-9.327, 1.813, -9.638], [-3.123, 1.764, -9.612], [-10.87, 4.514, -9.605], [-7.775, 4.47, -7.844], [-6.205, 1.778, -7.808], [-1.53, 4.473, -7.794], [-0.003, 1.801, -7.793], [-4.666, 4.49, -7.791], [-9.316, 1.796, -7.775], [-3.114, 1.783, -7.763], [-10.872, 4.5, -7.758], [-6.23, 5.371, -7.179], [-7.76, 2.69, -7.18], [-3.099, 5.366, -7.166], [-1.552, 2.685, -7.159], [-4.667, 2.686, -7.165], [-9.305, -0.0, -7.165], [-10.872, 2.694, -7.159], [-0.001, 0.014, -7.15], [-9.31, -0.002, -5.285], [-10.871, 2.69, -5.281], [-6.218, 5.377, -5.295], [-7.761, 2.691, -5.295], [-3.105, 5.372, -5.287], [-4.663, 2.689, -5.286], [-0.002, 0.003, -5.277], [-1.554, 2.688, -5.281], [-10.869, 4.485, -4.67], [-0.0, 1.796, -4.665], [-7.764, 4.48, -4.668], [-9.315, 1.793, -4.673], [-4.662, 4.482, -4.673], [-6.214, 1.791, -4.673], [-1.553, 4.481, -4.666], [-3.108, 1.79, -4.672], [-10.871, 4.483, -2.781], [0.0, 1.793, -2.781], [-7.765, 4.483, -2.781], [-9.318, 1.793, -2.781], [-4.659, 4.483, -2.781], [-6.212, 1.793, -2.781], [-1.553, 4.483, -2.781], [-3.106, 1.793, -2.781], [-9.318, 0.0, -2.193], [-10.871, 2.69, -2.193], [-6.212, 5.38, -2.193], [-7.765, 2.69, -2.193], [-3.106, 5.38, -2.193], [-4.659, 2.69, -2.193], [0.0, 0.0, -2.193], [-1.553, 2.69, -2.193], [-9.318, 0.0, -0.294], [-10.871, 2.69, -0.294], [-6.212, 5.38, -0.294], [-7.765, 2.69, -0.294], [-3.106, 5.38, -0.294], [-4.659, 2.69, -0.294], [0.0, 0.0, -0.294], [-1.553, 2.69, -0.294], [-10.871, 4.483, 0.294], [0.0, 1.793, 0.294], [-7.765, 4.483, 0.294], [-9.318, 1.793, 0.294], [-4.659, 4.483, 0.294], [-6.212, 1.793, 0.294], [-1.553, 4.483, 0.294], [-3.106, 1.793, 0.294], [-10.871, 4.483, 2.193], [0.0, 1.793, 2.193], [-7.765, 4.483, 2.193], [-9.318, 1.793, 2.193], [-4.659, 4.483, 2.193], [-6.212, 1.793, 2.193], [-1.553, 4.483, 2.193], [-3.106, 1.793, 2.193], [-9.318, 0.0, 2.781], [-10.871, 2.69, 2.781], [-6.212, 5.38, 2.781], [-7.765, 2.69, 2.781], [-3.106, 5.38, 2.781], [-4.659, 2.69, 2.781], [0.0, 0.0, 2.781], [-1.553, 2.69, 2.781], [-9.321, 0.001, 4.69], [-10.87, 2.692, 4.693], [-6.213, 5.377, 4.688], [-7.768, 2.688, 4.695], [-3.105, 5.382, 4.695], [-4.655, 2.688, 4.68], [0.002, 0.002, 4.697], [-1.553, 2.691, 4.692], [-10.869, 4.483, 5.267], [0.0, 1.798, 5.262], [-7.77, 4.486, 5.254], [-9.324, 1.791, 5.265], [-4.659, 4.477, 5.251], [-6.205, 1.794, 5.248], [-1.551, 4.483, 5.262], [-3.107, 1.798, 5.262], [-6.196, 1.795, 7.159], [-4.662, 4.469, 7.163], [-7.77, 4.488, 7.172], [-12.423, 1.804, 7.182], [-1.552, 4.484, 7.183], [-3.109, 1.805, 7.19], [-10.866, 4.484, 7.196], [-9.326, 1.787, 7.194], [-6.205, 0.002, 7.702], [-7.752, 2.685, 7.702], [-3.12, 0.0, 7.713], [-12.422, 0.012, 7.732], [-1.549, 2.692, 7.742], [-10.876, 2.694, 7.756], [-4.666, 2.692, 7.757], [-9.315, 5.375, 7.757], [-6.204, -0.001, 9.614], [-7.735, 2.675, 9.598], [-3.144, 0.002, 9.614], [-12.429, 0.022, 9.642], [-1.548, 2.692, 9.694], [-10.875, 2.698, 9.711], [-9.306, 5.369, 9.73], [-4.675, 2.686, 9.742], [-1.561, 4.511, 10.175], [-9.29, 1.822, 10.208], [-7.704, 4.448, 10.2], [-3.097, 1.789, 10.236], [-6.238, 1.743, 10.284], [-10.92, 4.504, 10.278], [-4.69, 4.51, 10.291], [-12.428, 1.779, 10.304], [-9.227, 5.355, 12.348], [-2.666, 0.15, 12.518], [-1.434, 2.874, 12.532], [-10.842, 2.677, 12.474], [-4.728, 2.735, 12.589], [-7.838, 2.673, 12.686], [-6.459, 5.337, 12.93], [-11.952, 5.319, 13.434], [-4.482, 5.003, 14.612], [0.042, 2.596, 14.864], [-9.37, 1.201, 14.867], [-3.026, 2.374, 14.981], [-9.44, 3.912, 14.883], [-6.032, 2.43, 14.925], [-1.799, 5.063, 15.412], [-6.967, 5.157, 16.043], [-11.874, 5.204, 16.598], [-7.587, 2.474, 17.198], [-4.46, 1.108, 17.216], [-10.605, 2.512, 17.23], [-4.396, 3.828, 17.22], [-1.208, 2.498, 17.247], [-9.388, 5.201, 17.798], [-1.92, 5.185, 18.335], [-7.01, 5.172, 19.041], [-2.685, 2.496, 19.445], [-11.873, 1.148, 19.535], [-5.718, 2.483, 19.505], [-11.869, 3.866, 19.542], [-8.792, 2.494, 19.596], [-4.474, 5.18, 19.98], [-9.48, 5.181, 20.86], [-2.036, 5.239, 21.271]]}, "structure_relaxed_in_r2scan": {"lattice_angstrom": [[0.0, 5.38, 0.0], [-12.424, 0.0, 0.0], [-3.803, 1.266, 36.262]], "species": ["Nb", "Nb", "Nb", "In", "Nb", "Nb", "In", "In", "Nb", "Nb", "Nb", "Nb", "Nb", "Nb", "N", "N", "N", "N", "N", "N", "N", "N", "Al", "Al", "Al", "Al", "Al", "Al", "Al", "Al", "N", "N", "N", "N", "N", "N", "N", "N", "Al", "Al", "Al", "Al", "Al", "Al", "Al", "Al", "N", "N", "N", "N", "N", "N", "N", "N", "Al", "Al", "Al", "Al", "Al", "Al", "Al", "Al", "N", "N", "N", "N", "N", "N", "N", "N", "Al", "Al", "Al", "Al", "Al", "Al", "Al", "Al", "N", "N", "N", "N", "N", "N", "N", "N", "Al", "Al", "Al", "Al", "Al", "Al", "Al", "Al", "N", "N", "N", "N", "N", "N", "N", "N", "Al", "Al", "Al", "Al", "Al", "Al", "Al", "Al", "N", "N", "N", "N", "N", "N", "N", "N", "Al", "Al", "Al", "Al", "Al", "Al", "Al", "Al", "N", "N", "N", "N", "N", "N", "N", "N", "Al", "Al", "Al", "Al", "Al", "Al", "Al", "Al", "N", "N", "N", "N", "N", "N", "N", "N", "Al", "Al", "Al", "Al", "Al", "Al", "Al", "Al", "Nb", "In", "Nb", "Nb", "Nb", "In", "Nb", "In", "Nb", "Nb", "Nb", "In", "Nb", "Nb", "Nb", "In", "Nb", "Nb", "Nb", "In", "Nb", "Nb", "Nb", "In", "Nb", "Nb", "Nb", "In", "Nb", "Nb", "Nb", "In", "Nb"], "cartesian_positions_angstrom": [[-3.094, 5.137, -14.488], [-6.544, 1.153, -14.422], [-3.145, 2.544, -14.489], [-9.47, 1.203, -14.537], [-0.112, 1.161, -14.384], [-8.228, 3.868, -13.862], [-0.692, 3.824, -13.365], [-4.576, 1.129, -12.447], [-10.666, 2.598, -12.317], [-6.006, 3.935, -12.287], [-10.79, 0.063, -12.191], [-7.929, 1.032, -12.041], [-1.52, 0.926, -11.965], [-3.132, 3.743, -11.86], [-6.28, 5.338, -10.34], [-7.738, 2.617, -10.279], [-12.385, 0.067, -10.306], [-9.353, 0.038, -10.3], [-1.612, 2.652, -10.258], [-3.038, 5.357, -10.226], [-4.643, 2.722, -10.24], [-10.865, 2.744, -10.178], [-7.828, 4.416, -9.742], [-1.46, 4.45, -9.663], [-6.194, 1.776, -9.692], [-12.412, 1.84, -9.658], [-4.695, 4.52, -9.654], [-9.328, 1.813, -9.638], [-3.124, 1.772, -9.61], [-10.872, 4.51, -9.606], [-7.778, 4.473, -7.806], [-6.202, 1.777, -7.782], [-1.53, 4.477, -7.763], [-0.003, 1.803, -7.753], [-4.666, 4.489, -7.766], [-9.318, 1.795, -7.745], [-3.112, 1.784, -7.732], [-10.872, 4.501, -7.73], [-6.229, 5.372, -7.184], [-7.757, 2.687, -7.19], [-3.1, 5.367, -7.172], [-1.552, 2.688, -7.161], [-4.667, 2.686, -7.174], [-9.306, 0.002, -7.167], [-10.871, 2.695, -7.163], [0.001, 0.015, -7.152], [-9.312, -0.001, -5.269], [-10.87, 2.691, -5.266], [-6.217, 5.376, -5.281], [-7.76, 2.691, -5.283], [-3.105, 5.373, -5.274], [-4.663, 2.69, -5.274], [-0.001, 0.004, -5.261], [-1.555, 2.69, -5.266], [-10.868, 4.485, -4.678], [-0.0, 1.797, -4.674], [-7.764, 4.48, -4.678], [-9.313, 1.795, -4.683], [-4.662, 4.482, -4.682], [-6.214, 1.79, -4.682], [-1.553, 4.482, -4.674], [-3.108, 1.791, -4.682], [-10.871, 4.483, -2.781], [0.0, 1.793, -2.781], [-7.765, 4.483, -2.781], [-9.318, 1.793, -2.781], [-4.659, 4.483, -2.781], [-6.212, 1.793, -2.781], [-1.553, 4.483, -2.781], [-3.106, 1.793, -2.781], [-9.318, 0.0, -2.193], [-10.871, 2.69, -2.193], [-6.212, 5.38, -2.193], [-7.765, 2.69, -2.193], [-3.106, 5.38, -2.193], [-4.659, 2.69, -2.193], [0.0, 0.0, -2.193], [-1.553, 2.69, -2.193], [-9.318, 0.0, -0.294], [-10.871, 2.69, -0.294], [-6.212, 5.38, -0.294], [-7.765, 2.69, -0.294], [-3.106, 5.38, -0.294], [-4.659, 2.69, -0.294], [0.0, 0.0, -0.294], [-1.553, 2.69, -0.294], [-10.871, 4.483, 0.294], [0.0, 1.793, 0.294], [-7.765, 4.483, 0.294], [-9.318, 1.793, 0.294], [-4.659, 4.483, 0.294], [-6.212, 1.793, 0.294], [-1.553, 4.483, 0.294], [-3.106, 1.793, 0.294], [-10.871, 4.483, 2.193], [0.0, 1.793, 2.193], [-7.765, 4.483, 2.193], [-9.318, 1.793, 2.193], [-4.659, 4.483, 2.193], [-6.212, 1.793, 2.193], [-1.553, 4.483, 2.193], [-3.106, 1.793, 2.193], [-9.318, 0.0, 2.781], [-10.871, 2.69, 2.781], [-6.212, 5.38, 2.781], [-7.765, 2.69, 2.781], [-3.106, 5.38, 2.781], [-4.659, 2.69, 2.781], [0.0, 0.0, 2.781], [-1.553, 2.69, 2.781], [-9.323, 0.004, 4.678], [-10.87, 2.695, 4.683], [-6.215, 5.378, 4.677], [-7.77, 2.69, 4.683], [-3.104, 5.385, 4.682], [-4.656, 2.69, 4.668], [0.003, 0.004, 4.684], [-1.554, 2.694, 4.681], [-10.869, 4.486, 5.285], [0.0, 1.799, 5.274], [-7.775, 4.487, 5.268], [-9.324, 1.79, 5.281], [-4.657, 4.479, 5.26], [-6.207, 1.797, 5.259], [-1.55, 4.488, 5.276], [-3.108, 1.8, 5.276], [-6.2, 1.8, 7.148], [-4.658, 4.473, 7.151], [-7.778, 4.489, 7.164], [-12.424, 1.805, 7.171], [-1.55, 4.491, 7.176], [-3.11, 1.808, 7.181], [-10.867, 4.49, 7.194], [-9.328, 1.784, 7.189], [-6.206, 0.002, 7.715], [-7.757, 2.686, 7.732], [-3.119, 0.004, 7.747], [-12.423, 0.018, 7.776], [-1.548, 2.697, 7.767], [-10.878, 2.696, 7.783], [-4.668, 2.698, 7.786], [-9.318, 5.375, 7.808], [-6.199, -0.008, 9.582], [-7.739, 2.67, 9.604], [-3.134, 0.009, 9.628], [-12.431, 0.031, 9.663], [-1.548, 2.698, 9.678], [-10.878, 2.699, 9.688], [-9.306, 5.366, 9.753], [-4.677, 2.694, 9.726], [-1.557, 4.508, 10.231], [-9.299, 1.834, 10.252], [-7.679, 4.44, 10.241], [-3.097, 1.803, 10.254], [-6.236, 1.727, 10.296], [-10.933, 4.489, 10.339], [-4.693, 4.521, 10.327], [-12.425, 1.797, 10.363], [-9.179, 5.357, 12.363], [-2.668, 0.189, 12.559], [-1.526, 2.908, 12.59], [-10.801, 2.674, 12.59], [-4.712, 2.687, 12.607], [-7.801, 2.658, 12.705], [-6.353, 5.317, 12.907], [-11.899, 5.323, 13.494], [-4.454, 4.877, 14.637], [0.079, 2.617, 14.854], [-9.321, 1.184, 14.875], [-3.016, 2.248, 14.99], [-9.47, 3.878, 14.891], [-6.017, 2.356, 14.975], [-1.8, 4.933, 15.419], [-6.937, 5.112, 16.07], [-11.855, 5.149, 16.629], [-7.541, 2.457, 17.191], [-4.447, 1.06, 17.248], [-10.585, 2.455, 17.229], [-4.314, 3.784, 17.224], [-1.164, 2.486, 17.26], [-9.372, 5.135, 17.778], [-1.888, 5.171, 18.337], [-7.016, 5.144, 19.068], [-2.679, 2.47, 19.445], [-11.851, 1.111, 19.547], [-5.708, 2.457, 19.495], [-11.876, 3.793, 19.508], [-8.813, 2.413, 19.581], [-4.453, 5.142, 19.951], [-9.483, 5.116, 20.83], [-2.042, 5.209, 21.262]]}}], "run_times": ["structure search with the learned potential PET-MAD (191 atoms): 727 s on 16 vCPUs (Intel Xeon).", "r²SCAN relaxation in our DFT code (191 atoms): 390 s on 16 vCPUs (AMD EPYC).", "r²SCAN single point in our DFT code (191 atoms): 427 s on 16 vCPUs (AMD EPYC)."]}